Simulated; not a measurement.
{"material": "amorphous Si₉₄Ca₆ oxynitride with 52% N", "nominal_atomic_percent": {"Ca": 2.36, "N": 31.52, "O": 29.1, "Si": 37.01}, "how_its_cells_were_made": "The learned potential PET-MAD-S 1.6 cooled 6 melts of about 102 atoms (starting temperature 3700 to 4200 K) at 82 to 92 K/ps, with its pressure corrected to DFT's, to 45% of their starting temperature, and then to 300 K in a few ps. VASP, in r²SCAN+rVV10 without spin, then relaxed each glass's atoms and volume at 0 K. Springs kept the hot anions from pairing. So fast a quench leaves more disorder than a real glass has, and the composition may really crystallise or unmix.", "cell": "Number 1 of 6. One cell's values scatter about the glass's.", "atoms_in_the_cell": {"Ca": 2, "N": 32, "O": 30, "Si": 38}, "structure": {"method": "A learned potential's quench, last relaxed in r²SCAN+rVV10 by our DFT code.", "cubic_cell_side_angstrom": 10.765, "positions_angstrom": {"Ca": [[1.13, 7.52, 7.95], [6.19, 10.1, 4.84]], "N": [[9.6, 2.32, 3.62], [3.22, 9.34, 8.43], [3.99, 1.92, 4.85], [2.51, 7.69, 10.56], [5.47, 0.94, 0.95], [1.61, 9.06, 2.2], [4.38, 6.49, 4.11], [7.83, 5.02, 0.49], [9.66, 5.29, 2.52], [1.53, 2.17, 4.69], [1.46, 6.44, 2.35], [2.99, 1.02, 7.18], [9.41, 7.42, 1.45], [6.59, 5.11, 8.6], [2.84, 1.0, 2.43], [3.18, 3.95, 3.12], [7.09, 1.14, 9.5], [2.55, 6.57, 6.37], [10.38, 5.23, 10.23], [7.38, 9.4, 0.96], [0.62, 9.85, 7.37], [5.6, 10.55, 7.44], [5.55, 2.63, 6.97], [8.64, 0.51, 7.72], [5.44, 5.17, 2.22], [2.34, 4.89, 0.45], [8.53, 3.39, 8.94], [6.85, 1.55, 4.66], [6.14, 3.38, 0.02], [2.32, 5.35, 8.78], [0.52, 10.63, 3.71], [10.59, 7.81, 4.09]], "O": [[4.62, 6.14, 10.08], [10.24, 1.05, 5.91], [4.01, 7.66, 1.83], [5.27, 10.16, 2.69], [4.5, 1.64, 9.3], [7.33, 3.27, 2.57], [7.39, 4.56, 6.21], [7.47, 9.26, 8.94], [2.4, 8.58, 4.65], [9.9, 1.32, 9.91], [7.83, 0.67, 2.44], [9.55, 5.54, 7.47], [0.43, 3.67, 8.48], [2.6, 3.7, 6.63], [1.28, 2.78, 10.61], [8.19, 8.85, 3.61], [8.46, 6.84, 5.43], [5.16, 9.06, 10.22], [5.5, 4.0, 4.67], [0.5, 0.6, 1.06], [1.61, 0.45, 9.46], [9.85, 4.59, 5.0], [4.66, 5.17, 7.05], [4.51, 8.62, 5.9], [6.92, 7.18, 10.16], [6.63, 7.44, 2.44], [5.42, 7.67, 8.03], [0.79, 3.74, 2.64], [9.1, 9.34, 5.97], [3.27, 10.16, 0.53]], "Si": [[0.05, 1.34, 4.46], [2.37, 7.71, 1.56], [4.13, 0.2, 1.67], [6.64, 4.22, 1.46], [3.02, 6.03, 10.18], [1.97, 4.75, 2.11], [8.8, 5.34, 6.0], [0.66, 1.33, 10.4], [9.84, 4.49, 8.72], [5.57, 2.46, 5.21], [9.11, 8.2, 4.83], [1.24, 4.28, 9.89], [1.4, 10.76, 2.21], [1.07, 8.99, 3.85], [4.67, 9.02, 7.49], [3.01, 5.17, 7.18], [6.75, 8.76, 10.29], [3.53, 9.05, 10.13], [8.65, 1.69, 9.0], [3.42, 7.43, 5.25], [10.13, 3.95, 3.47], [9.34, 5.69, 0.83], [5.84, 6.52, 9.12], [10.54, 6.78, 2.69], [4.65, 1.33, 7.71], [2.0, 10.6, 8.01], [2.66, 2.21, 5.99], [7.15, 10.69, 8.28], [4.56, 4.8, 3.66], [5.76, 1.82, 10.31], [7.89, 1.99, 3.43], [5.17, 6.82, 2.58], [6.05, 4.32, 7.17], [8.01, 8.22, 2.06], [9.93, 10.52, 6.83], [7.31, 4.21, 9.84], [2.87, 2.3, 3.59], [6.61, 10.71, 1.72]]}}, "density": {"method": "The volume that VASP's r²SCAN+rVV10 gave after the learned potential's quench.", "known_error": "It was 4% from the measured density (root mean square) in 45 oxide glasses and dense films.", "g_per_cm3": 2.76}, "thermal_conductivity": {"method": "Calculated by the harmonic theory of Allen and Feldman, in r²SCAN+rVV10 without spin, by our plane-wave PAW DFT code. That relaxed the cell's atoms again at its volume, to 0.003 eV/Å, and found its force constants by perturbation theory, at 500 eV and Γ. They were interpolated to 4×4×4 wavevectors, with the long-ranged forces of the Born charges. A mode's diffusivity sums its couplings to the others by the heat flux, and we gave that sum's delta function a Gaussian's standard deviation of 1.7 meV, which is four spacings of the lower half of the modes. The modes have Bose–Einstein statistics, and the structure is frozen at every temperature. Anharmonicity, the long free paths of sound waves, any electrons' heat and a film's interfaces are left out.", "known_error": "It usually reads low, and it failed its check on films. For about 55 bulk oxide glasses at room temperature, it gave a median 0.8 of the measured value, and 0.65 to 1.1 for eight in ten. About a quarter of those were measured as diffusivities, which we multiplied by our own heat capacities. For 19 oxide and nitride films the median was 0.8 too, but that range was 0.5 to 1.6, and it predicted the changes between one laboratory's films no better than assuming none. In–Zn and In–Ga–Zn oxides read 0.45 to 0.75, and no oxide of Hf or Zr could be checked. Other temperatures are nearly unchecked, and the cold values can be much lower still, as Si₃N₄'s was at 100 K.", "cautions": ["Some of these results are doubtful; see the notes after them."], "at_300_k_w_per_m_k": 1.18, "along_x_y_and_z_at_300_k_w_per_m_k": [1.11, 1.2, 1.23], "by_temperature_w_per_m_k": {"100 K": 0.457, "150 K": 0.717, "200 K": 0.916, "250 K": 1.07, "300 K": 1.18, "400 K": 1.34, "500 K": 1.44, "600 K": 1.5}, "notes_on_the_results": {"cautions": ["In this cell, halving or doubling the Gaussian changes the value at 100 K by 10%."]}}, "dielectric_response": {"method": "Perturbation theory in r²SCAN+rVV10 by our DFT code, on a shifted 2×2×2 mesh, with the ions' part from the harmonic modes at Γ. One soft mode can dominate that part in a cell.", "known_error": "These weren't themselves checked against measurements. In 356 oxide cells both constants were a median 2% above those of a method in VASP, whose static constant erred by about 25% against measured oxides. That one was 1.6 to 1.8 times too high for five of nine films with much La or Zr, and only 0.4 to 0.6 of the four highest measured constants, those of Nb₂O₅, SrTa₂O₆, LaLuO₃ and a bismuth borate.", "electronic_dielectric_constant": 3.13, "static_dielectric_constant": 6.73, "mean_born_charges_e": {"Ca": 2.39, "N": -2.24, "O": -1.89, "Si": 3.25}}, "run_times": ["r²SCAN+rVV10 relaxation, perturbation theory with a field and Allen–Feldman sums in our DFT code (102 atoms): 370 s on 16 vCPUs (AMD EPYC)."]}